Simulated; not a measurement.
{"formula": "Mn4Rh2As3", "space_group": "Amm2", "property": "orbital make-up of the electronic states", "method": {"name": "r²SCAN, with Löwdin's projections of the states", "program": "our DFT code", "known_error": "In our tests on 61 crystals, our DFT code and VASP agreed within 0.05 eV on a centre and 1 point on a share nine times in ten, but another choice of orbitals often changes a share by 10 to 60% of itself, and typically moves a centre by 0.1 eV, or by 0.3 for an early metal's d and 0.7 for a metal's p."}, "notes": ["Our DFT code projects the states on free atoms' orbitals, made orthogonal by Löwdin's method, and our own script averages over energy, so counts and shares are approximate.", "A shell's centre is the mean energy of the middle 80% of its filled states, over all its element's atoms, and its marks are the means around their 10% and 90% points. Its count includes its share of the bonds, so a formally empty shell has one too.", "Energies are from the Fermi level, and states are counted down to −12 eV, or −17 for As 4s and As 4p. A shell may have gaps between its marks, so its centre is a mean and needn't be a level. Weight in a distant band can pull a mark far out, and the centre too.", "Densities of states are of both spins, and are converged to about 5%, except beside narrow peaks and in dips. Those at the Fermi level are averaged over about 0.1 eV, so beside a steep edge they take in its tail.", "The rest of the states lies in shells that aren't named, such as most elements' outer s, or in no orbital, as between the atoms. Most metals' empty p shells aren't projected on, so their neighbours' counts and shares take in part of that weight.", "The remaining notes are on the crystal's structure and ground state.", "r²SCAN can give a metal moments that are too large, or that the real one lacks, and can choose the wrong order.", "r²SCAN's large moments on Mn made several metals' volumes over 5% too large in our tests."], "structure": {"cell": {"a": 3.715, "b": 11.24, "c": 6.552}, "sites": [["Mn", "2a", 0, 0, 0], ["Mn", "2b", 0.5, 0, 0.3438], ["Mn", "4d", 0, 0.2092, 0.401], ["Rh", "4e", 0.5, 0.1282, 0.7376], ["As", "2a", 0, 0, 0.5965], ["As", "4e", 0.5, 0.1674, 0.1081]], "relaxed_in": "r²SCAN", "starting_structure": "a calculated one, made by putting other elements into a structure from the Materials Project or the Crystallography Open Database and relaxing it with the learned potential PET-OMat"}, "values": {"filled_shells": {"Mn 3d": {"electrons_per_atom": 5.5, "centre_eV": -3.3, "lower_mark_eV": -5.1, "upper_mark_eV": -1.3}, "Rh 4d": {"electrons_per_atom": 8.4, "centre_eV": -2.9, "lower_mark_eV": -5.5, "upper_mark_eV": -1.0}, "As 4s": {"electrons_per_atom": 1.6, "centre_eV": -12.46, "lower_mark_eV": -13.2, "upper_mark_eV": -7.6}, "As 4p": {"electrons_per_atom": 4.0, "centre_eV": -4.72, "lower_mark_eV": -6.8, "upper_mark_eV": -1.3}}, "states_at_the_fermi_level_per_eV_per_atom": 0.38, "mean_states_per_eV_per_atom_in_ranges_from_the_fermi_level": {"−1.5 to 0 eV": 0.57, "−0.3 to 0 eV": 0.48, "0 to 0.3 eV": 0.45, "0 to 1.5 eV": 0.58}, "shares_at_the_fermi_level_percent": {"Mn 3d": 42, "Rh 4d": 28, "As 4p": 20, "As 4s": 2, "the rest": 8}, "states_at_the_fermi_level_per_eV_per_atom_of_its_element": {"Mn 3d": 0.36, "Rh 4d": 0.48, "As 4s": 0.021, "As 4p": 0.22}}, "ground_state": {"method": "r²SCAN", "program": "our DFT code", "energy_above_hull_meV_per_atom": 10, "magnetic_order": "ferrimagnetic"}, "notes_on_the_results": {"notes": ["Within 1.5 eV of the Fermi level the density of states, per eV and atom and averaged over about 0.1 eV, is highest (1.03) at +1.10 eV. Within 1.5 eV of the Fermi level it is lowest (0.29) at +0.60 eV."]}, "run_times": {"this_property": ["Our DFT code, r²SCAN single point with density of states (9 atoms, 490 k-points, 2,592-point k-mesh for the density of states, spin-polarised): 2.7 min on 16 vCPUs (AMD EPYC)."]}}